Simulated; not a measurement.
{"formula": "Cu2Al2SeS3", "space_group": "C2", "property": "point defect", "of": {"defect": "Cu vacancy"}, "method": {"name": "r²SCAN supercell at one k-point, searched from several starting structures in PBEsol, corrected for its size, and set against HSE06's band edges", "program": "VASP 6.6.1, with our DFT code for the band edges and the permittivity, and pydefect 0.10.1 for the correction", "known_error": "This sort of defect wasn't checked systematically, but donors' levels deeper than 0.1 eV were 0.4 eV from measured ones on average, and anion vacancies' 0.6 eV; formation energies were 0.5 eV off for Schottky and Frenkel pairs, nearly all in halides, and a like calculation of neutral oxygen vacancies was 0.8 eV off."}, "notes": ["Charges from +1 to −1 were calculated, in a supercell of 48 atoms whose images lie 10.0 Å apart. There, at one mean-value k-point, away from Γ, VASP relaxed six defect structures with PBEsol, and then, with r²SCAN, the best at each charge that the defect held. A relaxation stops, often at its first step in the second functional, once it is predicted to gain under 4 meV more in the first or 8 meV in the second, and that gain is counted. One that runs out of steps may have up to 50 meV left. The size correction (after Kumagai and Oba) uses a static permittivity of 8.1 to 8.4 by axis.", "The remaining notes are on the crystal's structure and ground state.", "r²SCAN puts Cu's and Ag's filled d levels too high, so such a compound's gap is typically 0.6 to 1.1 eV too narrow, and can close."], "caution": "Some of these results are doubtful; see the notes after them.", "values": {"host_band_gap_eV": 2.85, "stable_charges": [0, -1], "transition_levels": [{"charges": "0/-1", "above_valence_band_eV": 0.16, "below_conduction_band_eV": 2.69, "kind": "shallow acceptor"}], "formation_energy_with_fermi_level_at_valence_band_top_eV": {"0": 0.87, "-1": 1.03}, "formation_energy_with_fermi_level_in_mid_gap_eV": -0.4, "growth_for_these_energies": {"favours_the_defect": "most", "chemical_potentials_from_elements_at_0_K_eV": {"Cu": -0.49}, "in_equilibrium_with": ["the phases into which the crystal would decompose, in its place", "elemental Se", "solid CuAlS₂ from the Materials Project", "solid CuAl₅Se₈ (structure by analogy)"]}, "opposite_growth": {"chemical_potentials_from_elements_at_0_K_eV": {"Cu": 0.0}, "in_equilibrium_with": ["the phases into which the crystal would decompose, in its place", "elemental Cu"], "adds_to_formation_energy_eV": 0.49}}, "structure": {"cell": {"a": 11.871, "b": 5.365, "c": 5.369, "beta": 116.57}, "sites": [["Cu", "4c", 0.1321, 0, 0.8676], ["Al", "4c", 0.1274, 0.5205, 0.3839], ["Se", "2a", 0, 0.2625, 0], ["S", "2b", 0, 0.7578, 0.5], ["S", "4c", 0.2501, 0.2652, 0.7413]], "relaxed_in": "r²SCAN", "starting_structure": "a calculated one from the Open Quantum Materials Database"}, "ground_state": {"method": "r²SCAN", "program": "our DFT code", "energy_above_hull_meV_per_atom": 5, "magnetic_order": "none"}, "notes_on_the_results": {"notes": ["Aligned by the mean electrostatic potential, HSE06's valence-band top lies 0.79 eV below r²SCAN's, and its conduction-band bottom 0.03 eV above r²SCAN's, whose gap is 2.03 eV with the supercell's settings. Unless it is said below, a deep level stays put while those edges move, so its depth changes by that edge's shift.", "The level (0/−1) is shallow: no deeper state of its hole was found by a search that began in PBEsol, and a hydrogen-like model with a calculated band mass of 0.81 free-electron masses binds it by roughly 0.16 eV.", "At a charge of −1, its 3 nearest S (at first 2.30 Å away) move about 0.05 Å inwards, and its nearest Se (at first 2.44 Å away) moves about 0.1 Å inwards.", "These energies put the crystal 5 meV per atom above its competing phases of other formulas, which is within the functional's error, so it is taken as level with them, which narrows the chemical potentials' range or fixes them.", "With the Fermi level less than 1.82 eV below the conduction-band bottom its energy is below zero, so it would form until it had pushed the Fermi level back.", "HSE06 often makes so wide a gap too narrow, by a few tenths of an eV or, in the widest, by over 2 eV, so levels may lie further from one edge or both than is given, and one just inside the true gap may be missed. The edges' error also passes into the formation energies of charged states, and of those with a shallow or localised carrier."]}, "run_times": {"this_property": ["Our DFT code, r²SCAN single point (8 atoms, 60 k-points): 7 s on 4 vCPUs (AMD EPYC).", "Our DFT code, HSE06 single point with band energies (8 atoms, 60 k-points, bands at 2 k-points): 55 s on 16 vCPUs (AMD EPYC).", "Our DFT code, r²SCAN single point with band energies (8 atoms, 128 k-points, bands at 4 k-points): 12 s on 4 vCPUs (AMD EPYC).", "Our DFT code, r²SCAN DFPT Γ-point phonons, permittivity and Born charges with their ground state (8 atoms, 96 k-points, further k-points of its own for the field's response): 36 s on 16 vCPUs (AMD EPYC).", "pydefect, finite-size charge corrections, 5 runs: 2 s each on 4 vCPUs (AMD EPYC), summing to 10 s.", "Its runs, timed or not, include those on the perfect crystal, and any on an element, but not those behind its hull of competing phases."]}}